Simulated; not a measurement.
{"formula": "CoSb3", "space_group": "Im-3", "property": "the electronic and static permittivities, Born charges and optical vibrations at Γ", "method": {"name": "the dielectric response, starting from the crystal as relaxed in HSE06+D3", "program": "our DFT code", "as_run": ["Our DFT code calculated the response to a field and the vibrations at Γ by perturbation theory in HSE06+D3, for the relaxed crystal. The force constants come from a coarser k-mesh than usual, and are corrected by the change that r²SCAN shows between the two."], "in_general": "Perturbation theory gives the electronic permittivity and, except in most magnets, the Born charges. Where it can't take the ground state's functional, another stands in. Harmonic vibrations give the ions' part. Against measurements, r²SCAN's electronic permittivity was typically 5% off (HSE06's 2%), at worst 31% high or 66% low, and the top frequency 3%. Across 120 crystals, r²SCAN's static permittivity was typically 4% off below 20, and 21% above. Our DFT code gives the electrons' response and force constants. A repeat uses VASP. Our own scripts take slopes where runs give only forces or Berry phases, impose symmetry and sum rules, find the modes, and apply Gonze and Lee's formulas."}, "notes": ["Our DFT code calculated the response to a field and the vibrations at Γ by perturbation theory in HSE06+D3, for the relaxed crystal. The force constants come from a coarser k-mesh than usual, and are corrected by the change that r²SCAN shows between the two."], "caution": "Some of these results are doubtful; see the notes after them.", "values": {"electronic_permittivity": null, "static_permittivity": null, "refractive_index": null, "birefringence": null, "lowest_optical_vibration_at_Γ_in_cm⁻¹": null, "highest_vibration_at_Γ_without_the_longitudinal_shift_in_cm⁻¹": null, "highest_vibration_at_Γ_with_the_longitudinal_shift_in_cm⁻¹": null}, "structure": {"cell": {"a": 8.863}, "sites": [["Co", "8c", 0.25, 0.25, 0.25], ["Sb", "24g", 0, 0.1582, 0.3345]], "relaxed_in": "HSE06+D3", "starting_structure": "a measured one from the Crystallography Open Database"}, "notes_on_the_results": {"notes": ["This tool's values are printed only as calculated, and are too unsure to count as results. The response to a field didn't converge with the k-points of our usual mesh, and no finer one was run. Our DFT code puts the error of ε∞ at 1.5.", "Electronic permittivity ε∞, with the ions held: 21.37. Well below the gap and above the vibrations, the mean gives a refractive index of 4.623.", "Born charges in e, as means over directions: Co −5.48 (principal values −5.92, −5.92 and −4.60), Sb +1.83 (principal values +1.41, +1.47 and +2.60).", "Static permittivity, with the ions free and the cell held: 26.9. Of the 5.52 that the ions add to the mean, 1.60 comes from the vibration at 131 cm⁻¹ (kinetic energy 89% Sb and 11% Co), 1.51 from that at 276 cm⁻¹ (87% Co and 13% Sb) and 1.27 from that at 307 cm⁻¹ (83% Co and 17% Sb). The polar vibrations' mean frequency, weighted by what each adds and taken over inverse squares, is 195 cm⁻¹.", "Optical vibrations at Γ, without the longitudinal shift, run from 87 to 307 cm⁻¹, and number 45. The lowest one's kinetic energy is 98% Sb, and the highest one's 83% Co and 17% Sb. With the field that a long polar wave brings, the highest frequency in any direction is 322 cm⁻¹."], "on_the_method": {"caveats": ["This tool's values are printed only as calculated, and are too unsure to count as results."]}}, "run_times": {"this_calculation": ["Our DFT code, HSE06+D3 DFPT Γ-point phonons with their ground state (16 atoms, 3×3×3 k-mesh): 10 min on 32 vCPUs (Intel Xeon).", "Our DFT code, r²SCAN DFPT Γ-point phonons with their ground state, 2 runs (16 atoms): 3.6 min (3×3×3 k-mesh) and 15 min (5×5×5 k-mesh) on 16 vCPUs.", "Our DFT code, HSE06 single point (16 atoms, 3×3×3 k-mesh): 68 s on 16 vCPUs (Intel Xeon).", "Our DFT code, HSE06 DFPT permittivity and Born charges with their ground state (16 atoms, 3×3×3 k-mesh, 8×8×8 k-mesh for the field's response in a reduced basis, 2×2×2 k-mesh for the exact exchange in that response): 17 min on 32 vCPUs (Intel Xeon).", "Together these used 20 vCPU-hours."]}}